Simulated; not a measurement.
{"formula": "LaF3", "space_group": "Pmmn", "property": "surface energy and band edges", "of": {"face": "(1 1 0)", "termination": "half a plane of F, with F at 0.82 Å and La at 1.63 Å beneath it as cut"}, "method": {"name": "r²SCAN on a slab", "program": "dft"}, "notes": ["The cut leaves half of one plane on each side, and a face that ends in a whole plane can have very different values.", "The slab is bare and stoichiometric. A learned potential (PET-OMat) chose its cut and starting positions, from which r²SCAN relaxed it, with its middle held.", "The remaining notes are on the crystal's structure and ground state.", "The gap of a halide in r²SCAN is typically 25 to 35% too narrow, by our tests."], "caution": "Some of these results are doubtful; see the notes after them.", "values": {"surface_energy_J_per_m2": null, "ionisation_energy_eV": null, "electron_affinity_eV": null}, "structure": {"origin_choice": 2, "cell": {"a": 4.149, "b": 5.262, "c": 4.642}, "sites": [["La", "2a", 0.25, 0.25, 0.224], ["F", "2b", 0.25, 0.75, 0.116], ["F", "4e", 0.25, 0.0031, 0.6715]], "relaxed_in": "r²SCAN", "starting_structure": "a calculated one from the Materials Project", "slab": {"atoms": 48, "thickness_A": 19.5, "surface_cell": {"a": 4.64, "b": 6.7, "gamma": 90.0}}}, "ground_state": {"method": "r²SCAN", "program": "dft", "energy_above_hull_meV_per_atom": 95, "magnetic_order": "none"}, "notes_on_the_results": {"notes": ["More than 3.5 Å below the face, neighbouring atoms move 0.7 Å against each other as the slab relaxes, so it may no longer be a piece of this crystal. So its figures are unreliable, and none is given as a value.", "The cut breaks 25.7 La–F (2.51 to 2.68 Å) bonds per nm², besides 6.4 F–F (2.46 Å) contacts, for the two new faces together.", "The remaining notes are on the crystal's structure and ground state.", "The crystal lies 95 meV per atom above another structure of this formula, a measured one (COD 9017319) in space group P-3c1."], "on_the_method": {"known_error": "None applies, since it gives no value."}}, "run_times": {"this_property": ["The learned potential PET-OMat, first guess at the structure, which DFT may not use (8 atoms): 9 s on 4 vCPUs (Intel Xeon).", "The learned potential PET-OMat, screening and relaxations of candidate slabs, 3 runs (at most 128 atoms): from 61 s (1 face) to 5.1 min (12 faces) on 16 vCPUs (AMD EPYC), summing to 7.5 min.", "r²SCAN relaxation in a fixed cell, 6 runs (cell with vacuum): from 17 s (32 atoms, 12 k-points, 8 steps) to 60 s (48 atoms, 12 k-points, 13 steps) on 16 vCPUs, summing to 3.0 min.", "r²SCAN single point, 6 runs: from 4 s (8 atoms, 5×5×5 k-mesh) to 34 s (32 atoms, 15 k-points, cell with vacuum) on 4 vCPUs, summing to 75 s.", "r²SCAN single point, 4 runs (cell with vacuum): from 8 s (32 atoms, 25 k-points) to 20 s (48 atoms, 15 k-points) on 16 vCPUs (AMD EPYC), summing to 50 s.", "r²SCAN single point with band energies, 3 runs (cell with vacuum): from 27 s (48 atoms, 15 k-points, bands at 29 k-points) to 35 s (32 atoms, 25 k-points, bands at 33 k-points) on 16 vCPUs, summing to 94 s.", "r²SCAN single point with band energies, 2 runs (8 atoms, bands at 1 k-point): 5 s (54 k-points) and 6 s (90 k-points) on 4 vCPUs (Intel Xeon).", "HSE06 single point, 2 runs: 6 s (8 atoms, 54 k-points) and 17 s (24 atoms, 9 k-points, cell with vacuum) on 16 vCPUs (AMD EPYC).", "HSE06 single point with band energies (8 atoms, 54 k-points, bands at 1 k-point): 7 s on 16 vCPUs (AMD EPYC).", "Together these used 3.7 vCPU-hours.", "These runs were for 3 cuts of its faces together."]}}